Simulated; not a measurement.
{"title": "SiH₄(g) → SiH₃* + H*, at the two atoms of one dimer (bare Si and bare As) on Si(001)-2×1", "sort": "dissociative adsorption", "process": "epitaxy on Si from the vapour, or its doping, pretreatment or contamination", "equation": "SiH₄(g) → SiH₃* + H*", "surface": "Si(001)-2×1: rows of dimers, eight to a cell. It is clean. The site is the two atoms of one dimer (Si and As), which are bare. In the equation, * marks a group on the surface.", "molecules": ["silane"], "series": [{"series": "dissociative adsorption, as the site's atoms change (reaction: SiH₄(g) → SiH₃* + H*; crystal: Si; face: (001)-2×1; cover of the other sites: none; site: the two atoms of one dimer)", "what_changes": "the site's atoms", "here": "at the two atoms of one dimer (bare Si and bare As)"}, {"series": "dissociative adsorption, as the reaction changes (crystal: Si; face: (001)-2×1; cover of the other sites: none; at the two atoms of one dimer (bare Si and bare As))", "what_changes": "the reaction", "here": "SiH₄(g) → SiH₃* + H*"}], "method": {"slab": "The slab has 7 atomic layers, and was built at the bulk's r²SCAN+rVV10 lattice constants. Its lowest two layers are held, as is the underside's ending of H. The top's reconstruction and cover were chosen, and weren't tested against others. For this record DFT relaxed all but the 64 held atoms of the slab's 144 (Si₁₁₁AsH₃₂), in a periodic cell of 15.37 by 15.37 Å at 90° (2.36 nm²) that is 25 Å high.", "dft": "Plane-wave PAW DFT in our DFT code, with a cutoff of 510 eV (around which the plane waves fade out), the single k-point (0.25, 0.25), Gaussian smearing of 0.02 eV and a dipole correction. Each gas is one molecule in a box, at the same cutoff. Structures were converged on r²SCAN+rVV10's own forces, to 0.03 eV/Å unless a doubt says otherwise, by our optimiser, in which a learned potential only chooses the next point. Each energy is then a single point with a search for lower electronic states, magnetic ones included. The values in HSE06-D3(BJ), rev-vdW-DF2 and RPBE are such single points on r²SCAN+rVV10's structures, and not those methods' own minima or saddles. RPBE has no dispersion term, so can put a state that dispersion binds, as it does a large adsorbed molecule, far too high.", "search": "Paths were searched with the potential PET-MAD (PET-MAD-S 1.6, learned from r²SCAN without spin), with D3(BJ) added. From 2 choices of reacting atoms it relaxed 304 poses with the bonds half made, tried to climb from 33 of them to saddles, and drove the bonds from 30 other starts, and found 22 paths, repeats included. The choices were of these sorts: SiH₃ goes to the Si atom and H to the As atom; SiH₃ goes to the As atom and H to the Si atom. Some of those tries were on this slab with its other bare atoms of group IV capped by H, since the potential can let them catch the fragments. A saddle from there was only a first guess on the bare slab. 3 of the lowest paths were then tried in DFT. The record gives one that runs downhill from the gas if there is one, and otherwise the lowest, preferring those without side reactions. Each saddle has a negative curvature in DFT, and was followed down on both sides. A lower path, or another reaction altogether, may exist. Any barrier between the gas and the path's start wasn't searched for in DFT.", "zero_point_terms": "They are harmonic, from the vibrations of 11 atoms at and around the reacting bonds, with all the others held. Each is for r²SCAN+rVV10's own states, and needn't suit a method whose value is between others.", "warnings": "The optimiser's points go through the program's interface for dynamics, which can warn of a trajectory's energy whenever the search jumps to an unrelated structure. A real change of electronic state at a given structure shows against its single point, and is then listed as a doubt."}, "known_errors": ["This sort of step missed our check against measurements. Against 3 measured activation energies of hydrides' and HCl's sticking on Si(001) and Ge(001), with zero-point terms added and the lowest of our mechanisms for each, r²SCAN+rVV10 was off by 0.33 eV on average (98% of their mean size), and too low in each. On the same structures the error was 0.26 eV (77%) in HSE06-D3(BJ), 0.21 eV (62%) in rev-vdW-DF2, 0.19 eV (57%) in RPBE. An apparent activation energy of sticking is only a rough measure of the saddle's energy from the gas.", "In 94 random steps of this kind, a second search with two to four times the tries found a path more than 0.1 eV lower, or one with no barrier, in 6, where barriers averaged 1.0 eV. Six slower ones hadn't ended, and neither search can find a mechanism that wasn't among its routes.", "On our structures, mostly of non-metals, VASP's single points repeated 133 of r²SCAN+rVV10's barriers to 0.008 eV on average (1% of their mean size), and 159 reaction energies to 0.012 eV (1%). A finer k-mesh moved such values by under 0.01 eV on average (under 1%), and by 0.17 eV at most.", "Energies are electronic ones, extrapolated to no smearing, with no zero-point, thermal or entropy terms and no spin–orbit coupling. They hold for this slab and coverage, and the slab's size wasn't varied for this case."], "reacting_bonds": {"site_and_mechanism": "SiH₃ goes to the As atom and H to the Si atom", "bonds_to_form": ["Si145–As12", "H146–Si11"], "bonds_to_break": ["Si145–H146"]}, "outcome": "One saddle was found on the path.", "values": [{"quantity": "barrier", "definition": "The energy of the saddle less that of the path's start.", "eV": {"r²SCAN+rVV10": 0.35, "HSE06-D3(BJ)": 0.33, "rev-vdW-DF2": 0.4, "RPBE": 0.43}, "agreement": "The slab's 3 methods with dispersion span 0.07 eV, or 20% of r²SCAN+rVV10's value.", "zero_point_term_to_add_eV": {"r²SCAN+rVV10": -0.01}}, {"quantity": "saddle's energy from the gas", "definition": "The energy of the saddle less that of the reactants apart. It's negative where the saddle lies below the gas's level.", "eV": {"r²SCAN+rVV10": 0.29, "HSE06-D3(BJ)": 0.25, "rev-vdW-DF2": 0.29, "RPBE": 0.7}, "agreement": "The slab's 3 methods with dispersion agree on the sign, and span 0.04 eV, or 14% of r²SCAN+rVV10's value. RPBE, without dispersion, has the same sign as r²SCAN+rVV10.", "zero_point_term_to_add_eV": {"r²SCAN+rVV10": 0.02}}, {"quantity": "reverse barrier", "definition": "The energy of the saddle less that of the path's end.", "eV": {"r²SCAN+rVV10": 1.55, "HSE06-D3(BJ)": 1.63, "rev-vdW-DF2": 1.46, "RPBE": 1.42}, "agreement": "The slab's 3 methods with dispersion span 0.17 eV, or 11% of r²SCAN+rVV10's value.", "zero_point_term_to_add_eV": {"r²SCAN+rVV10": -0.04}}, {"quantity": "largest rise", "definition": "Each method's own largest rise from one state to a later one, between the reactants and the products, among the states that it calculated. In r²SCAN+rVV10 it's from the path's start to the saddle.", "eV": {"r²SCAN+rVV10": 0.35, "HSE06-D3(BJ)": 0.33, "rev-vdW-DF2": 0.4, "RPBE": 0.7}, "agreement": "The slab's 3 methods with dispersion span 0.07 eV, or 20% of r²SCAN+rVV10's value.", "zero_point_term_to_add_eV": {"r²SCAN+rVV10": -0.01}}, {"quantity": "adsorption energy", "definition": "The energy of the path's start less that of the reactants apart. It's negative where the gas binds, before it reacts. Only places near the reacting sites were searched.", "eV": {"r²SCAN+rVV10": -0.06, "HSE06-D3(BJ)": -0.07, "rev-vdW-DF2": -0.1, "RPBE": 0.27}, "agreement": "The slab's 3 methods with dispersion agree on the sign, and span 0.04 eV. RPBE, without dispersion, has the opposite sign to r²SCAN+rVV10.", "zero_point_term_to_add_eV": {"r²SCAN+rVV10": 0.03}}, {"quantity": "reaction energy", "definition": "The energy of the path's end less that of the reactants apart. It's negative where the step releases energy. The product is the minimum in which this path ends, and may not be the lowest.", "eV": {"r²SCAN+rVV10": -1.26, "HSE06-D3(BJ)": -1.38, "rev-vdW-DF2": -1.17, "RPBE": -0.71}, "agreement": "The slab's 3 methods with dispersion agree on the sign, and span 0.21 eV, or 17% of r²SCAN+rVV10's value. RPBE, without dispersion, has the same sign as r²SCAN+rVV10.", "zero_point_term_to_add_eV": {"r²SCAN+rVV10": 0.06}}], "rate_constants": {"about": "log₁₀ of rates in s⁻¹ over one saddle at one site, by harmonic transition-state theory. Each takes its method's energies, and r²SCAN+rVV10's quantum vibrations of the atoms that the zero-point terms cover, with those under 50 cm⁻¹ raised to that. The spread is that of the methods with dispersion. It isn't the whole error, since tunnelling, other paths, anharmonic motion and the other atoms' entropy are left out. None is given where a barrier is too low for the theory, or from a molecule that the method binds by under 3kT. They haven't been checked against measurements, and aren't rates of growth or etching.", "tables": [{"of": "From the gas over the saddle. It's for a free site and an ideal gas at 1 Torr, and holds while adsorbed molecules mostly desorb again. None is given where they would mostly fill the site.", "rates": [{"celsius": 400, "log10_per_second": {"r²SCAN+rVV10": 0.5, "HSE06-D3(BJ)": 0.8, "rev-vdW-DF2": 0.5, "RPBE": -2.6}, "spread_in_decades": 0.3}, {"celsius": 600, "log10_per_second": {"r²SCAN+rVV10": 1.2, "HSE06-D3(BJ)": 1.4, "rev-vdW-DF2": 1.1, "RPBE": -1.2}, "spread_in_decades": 0.3}, {"celsius": 800, "log10_per_second": {"r²SCAN+rVV10": 1.6, "HSE06-D3(BJ)": 1.8, "rev-vdW-DF2": 1.6, "RPBE": -0.3}, "spread_in_decades": 0.2}, {"celsius": 1000, "log10_per_second": {"r²SCAN+rVV10": 2.0, "HSE06-D3(BJ)": 2.1, "rev-vdW-DF2": 1.9, "RPBE": 0.3}, "spread_in_decades": 0.2}]}, {"of": "Backwards from the path's end over the saddle.", "rates": [{"celsius": 400, "log10_per_second": {"r²SCAN+rVV10": 1.3, "HSE06-D3(BJ)": 0.7, "rev-vdW-DF2": 1.9, "RPBE": 2.3}, "spread_in_decades": 1.2}, {"celsius": 600, "log10_per_second": {"r²SCAN+rVV10": 3.9, "HSE06-D3(BJ)": 3.5, "rev-vdW-DF2": 4.4, "RPBE": 4.7}, "spread_in_decades": 0.9}, {"celsius": 800, "log10_per_second": {"r²SCAN+rVV10": 5.5, "HSE06-D3(BJ)": 5.2, "rev-vdW-DF2": 6.0, "RPBE": 6.2}, "spread_in_decades": 0.8}, {"celsius": 1000, "log10_per_second": {"r²SCAN+rVV10": 6.7, "HSE06-D3(BJ)": 6.4, "rev-vdW-DF2": 7.0, "RPBE": 7.2}, "spread_in_decades": 0.6}]}]}, "notes": ["HSE06-D3(BJ)'s values are less sure, since the program warned of the surface before the step, the path's start, the saddle and the path's end (dispersion reference change, gap may close)."], "states": {"about": "All of these are r²SCAN+rVV10's, unless a key names another method. An atom's number is its place in the cell, and a bonded neighbour is any atom within about 1.3 times the sum of the covalent radii, which at a saddle can be a mere contact. Energies count from the surface before the step, with any arriving gas far away. An imaginary wavenumber is from DFT's curvature along a direction that the optimiser's model gave, so its size is a lower limit. Stiff vibrations are the harmonic ones above 1300 cm⁻¹, of the atoms around the reacting bonds alone. Bader's charges are left out where their basins were doubtful, and on a slab with covalent bonds between like atoms, where their signs can mislead. Löwdin's are on another scale, and are too positive by the electrons that their orbitals miss, as their mean shows. Atoms' moments are Hirshfeld's. A slab's gap and edges are those of the whole thin slab at its k-points, surface states and underside included, so they aren't the material's own. Those points omit Γ, so they can overstate even the slab's gap, and serve only to compare states. Where a molecule has no bound empty level, its LUMO is a state of its box. The dipole is the whole cell's, and is positive where its positive end is on top.", "in_order": [{"state": "the surface before the step", "is": "a minimum", "bonded_neighbours_Å": {"Si11": "Si23 2.35, Si27 2.35, As12 2.42", "As12": "Si11 2.42, Si28 2.43, Si24 2.43"}, "loewdin_charges_e": {"Si11": 0.14, "As12": -0.1, "mean of all atoms": 0.04}, "moments_muB": {"cell": 1.0, "Si11": 0.56}, "gap_eV": {"r²SCAN+rVV10": 0.6, "HSE06-D3(BJ)": 0.96}, "band_edges_from_the_vacuum_eV": {"r²SCAN+rVV10": {"highest_filled": -5.32, "lowest_empty": -4.72}, "HSE06-D3(BJ)": {"highest_filled": -5.47, "lowest_empty": -4.52}}, "dipole_e_Å": -0.32}, {"state": "the arriving gas", "is": "a molecule of SiH₄", "lengths_Å": {"Si145–H146": 1.48}, "stiff_vibrations_per_cm": [2237, 2242, 2243, 2244], "bonded_neighbours_Å": {"Si145": "H148 1.48, H147 1.48, H146 1.48, H149 1.48", "H146": "Si145 1.48"}, "loewdin_charges_e": {"Si145": 0.56, "H146": -0.08, "mean of all atoms": 0.05}, "homo_lumo_gap_eV": {"r²SCAN+rVV10": 8.81, "HSE06-D3(BJ)": 9.0}}, {"state": "the path's start", "is": "a minimum", "energy_eV": -0.06, "lengths_Å": {"Si145–As12": 3.65, "H146–Si11": 1.83, "Si145–H146": 1.55}, "stiff_vibrations_per_cm": [1802, 2238, 2274, 2290], "bonded_neighbours_Å": {"Si11": "H146 1.83, Si27 2.33, Si23 2.33, As12 2.39", "As12": "Si11 2.39, Si24 2.44, Si28 2.44", "Si145": "H148 1.47, H149 1.47, H147 1.48, H146 1.55", "H146": "Si145 1.55, Si11 1.83"}, "loewdin_charges_e": {"Si11": 0.32, "As12": -0.13, "Si145": 0.66, "H146": -0.1, "mean of all atoms": 0.04}, "moments_muB": {"cell": 1.0, "Si7": 0.17, "Si15": 0.15, "Si4": 0.12}, "gap_eV": {"r²SCAN+rVV10": 0.13, "HSE06-D3(BJ)": 0.23}, "dipole_e_Å": 0.13}, {"state": "the saddle", "is": "a saddle", "energy_eV": 0.29, "lengths_Å": {"Si145–As12": 2.8, "H146–Si11": 1.59, "Si145–H146": 1.78}, "angles_deg": {"H146–Si145–As12": 76, "Si145–H146–Si11": 122}, "imaginary_wavenumber_per_cm": 256, "stiff_vibrations_per_cm": [1749, 2170, 2234, 2272], "bonded_neighbours_Å": {"Si11": "H146 1.59, Si23 2.35, Si27 2.35, As12 2.39", "As12": "Si11 2.39, Si24 2.43, Si28 2.44, Si145 2.80", "Si145": "H149 1.47, H148 1.48, H147 1.49, H146 1.78, As12 2.80", "H146": "Si11 1.59, Si145 1.78"}, "loewdin_charges_e": {"Si11": 0.3, "As12": -0.13, "Si145": 0.65, "H146": -0.07, "mean of all atoms": 0.04}, "moments_muB": {"cell": 1.0, "Si4": 0.15, "Si7": 0.13, "Si15": 0.12}, "gap_eV": {"r²SCAN+rVV10": 0.11, "HSE06-D3(BJ)": 0.18}, "dipole_e_Å": 0.0}, {"state": "the path's end", "is": "a minimum", "energy_eV": -1.26, "lengths_Å": {"Si145–As12": 2.36, "H146–Si11": 1.49, "Si145–H146": 3.58}, "stiff_vibrations_per_cm": [2171, 2225, 2250, 2255], "bonded_neighbours_Å": {"Si11": "H146 1.49, Si27 2.35, Si23 2.35, As12 2.44", "As12": "Si145 2.36, Si24 2.43, Si28 2.43, Si11 2.44", "Si145": "H147 1.48, H149 1.48, H148 1.48, As12 2.36", "H146": "Si11 1.49"}, "loewdin_charges_e": {"Si11": 0.26, "As12": 0.0, "Si145": 0.53, "H146": -0.04, "mean of all atoms": 0.04}, "moments_muB": {"cell": -1.0, "Si4": -0.15, "Si7": -0.13, "Si15": -0.11}, "gap_eV": {"r²SCAN+rVV10": 0.11, "HSE06-D3(BJ)": 0.17}, "dipole_e_Å": -0.03}]}, "structures": {"about": "Positions in Å of the reacting groups and the atoms that hold them, with the vacuum along +z. The slab is periodic in its plane, so two bonded atoms may be printed a cell apart. The minima and saddles are r²SCAN+rVV10's.", "the path's start": "Si11 8.65 7.69 14.63; As12 10.98 7.69 15.14; Si23 7.78 5.72 13.73; Si24 11.39 5.72 13.77; Si27 7.78 9.65 13.72; Si28 11.39 9.65 13.77; Si145 8.46 7.82 17.78; H146 7.94 7.66 16.32; H147 7.22 7.87 18.58; H148 9.28 6.62 18.04; H149 9.22 9.09 17.81", "the saddle": "Si11 8.58 7.69 14.72; As12 10.95 7.69 15.03; Si23 7.78 5.72 13.71; Si24 11.40 5.67 13.74; Si27 7.78 9.66 13.72; Si28 11.40 9.71 13.74; Si145 9.61 7.65 17.48; H146 8.29 7.65 16.28; H147 8.40 7.42 18.32; H148 10.55 6.58 17.83; H149 10.05 9.05 17.66", "the path's end": "Si11 8.43 7.69 14.93; As12 10.87 7.68 14.88; Si23 7.79 5.77 13.73; Si24 11.40 5.62 13.71; Si27 7.79 9.61 13.73; Si28 11.40 9.76 13.72; Si145 11.59 7.59 17.12; H146 8.09 7.69 16.38; H147 10.78 6.56 17.80; H148 13.03 7.24 17.10; H149 11.36 8.93 17.71"}, "run_times": ["relaxations with the learned potential PET-MAD and D3(BJ) (144 atoms): 69 s on 8 vCPUs (AMD EPYC).", "r²SCAN+rVV10 relaxation in our DFT code, with the learned potential PET-MAD choosing the steps, 5 runs (144 to 149 atoms): 276 to 920 s each on 16 vCPUs (AMD EPYC).", "r²SCAN+rVV10 single point in our DFT code, with a search for lower electronic states, 8 runs (144 to 149 atoms): 174 to 623 s each on 16 vCPUs (AMD EPYC).", "search for the step's paths with the learned potential PET-MAD and D3(BJ), 3 runs (149 to 163 atoms): 1,469 to 6,066 s each on 16 vCPUs (AMD EPYC).", "r²SCAN+rVV10 relaxation of a molecule in our DFT code, with the learned potential PET-MAD choosing the steps (5 atoms): 19 s on 8 vCPUs (AMD EPYC).", "r²SCAN+rVV10 single point of a molecule in our DFT code, with a search for lower electronic states (5 atoms): 20 s on 8 vCPUs (AMD EPYC).", "r²SCAN+rVV10 search for saddles and their ends in our DFT code, with the learned potential PET-MAD choosing the steps (149 atoms): 3,985 s on 16 vCPUs (AMD EPYC).", "rev-vdW-DF2 single point of a molecule in our DFT code, with a search for lower electronic states (5 atoms): 10 s on 8 vCPUs (AMD EPYC).", "RPBE single point of a molecule in our DFT code, with a search for lower electronic states (5 atoms): 6 s on 8 vCPUs (AMD EPYC).", "HSE06-D3(BJ) single point of a molecule in our DFT code, with a search for lower electronic states (5 atoms): 15 s on 8 vCPUs (AMD EPYC).", "rev-vdW-DF2 single point in our DFT code, with a search for lower electronic states (144 atoms): 156 s on 16 vCPUs (AMD EPYC).", "RPBE single point in our DFT code, with a search for lower electronic states (144 atoms): 97 s on 16 vCPUs (AMD EPYC).", "HSE06-D3(BJ) single point in our DFT code, with a search for lower electronic states (144 atoms): 25 s on one H200.", "rev-vdW-DF2 single points on 3 structures in our DFT code, with a search for lower electronic states (149 atoms): 834 s on 16 vCPUs (AMD EPYC).", "RPBE single points on 3 structures in our DFT code, with a search for lower electronic states (149 atoms): 627 s on 16 vCPUs (AMD EPYC).", "HSE06-D3(BJ) single points on 3 structures in our DFT code, with a search for lower electronic states (149 atoms): 61 s on one H200.", "r²SCAN+rVV10 force constants by finite differences in our DFT code, 4 runs (144 to 149 atoms): 960 to 2,868 s each on 16 vCPUs (AMD EPYC, Intel Xeon).", "r²SCAN+rVV10 force constants by finite differences in our DFT code (5 atoms): 48 s on 8 vCPUs (AMD EPYC)."]}